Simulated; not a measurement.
{"formula": "CdMn7O12", "space_group": "Im-3", "property": "relaxed structure and formation energy", "method": {"name": "r²SCAN+U (U = 1.7 eV on Mn)", "program": "dft", "known_error": "On oxides and halides with a U in our tests, it missed measured formation enthalpies by 0.03 eV per atom and volumes by 1% on average. Its competing phases and elements may have used any of our builds. Put on one zero, their energies agreed within 0.13 meV per atom in nine of ten, but about one magnetic run in fifty ended in another state."}, "notes": ["A learned potential took the relaxation's first steps, and DFT finished it. No distortion of lower symmetry was looked for, except any that an order of spins or orbitals brings, so the crystal may be unstable against one.", "The hull is built from a list of measured and predicted phases of these elements, in the same method. Most of those were relaxed by a learned potential and then loosely by DFT, which in a few left the potential's cell as it was.", "The energies of the metals with a U, and of O₂, F₂ and Cl₂, each have a shift that is fitted to measured formation enthalpies.", "The states at the Fermi level are averaged over about 0.1 eV.", "A label such as Mn1 counts that element's sites, in the structure's order.", "The formation energy is relative to hcp Cd, Mn's fitted energy and O₂'s fitted energy.", "r²SCAN+U can choose the wrong magnetic order, or give one to a crystal that really has none."], "caution": "Some of these results are doubtful; see the notes after them.", "structure": {"cell": {"a": 7.386}, "sites": [["Cd", "2a", 0, 0, 0], ["Mn", "6b", 0, 0.5, 0.5], ["Mn", "8c", 0.25, 0.25, 0.25], ["O", "24g", 0, 0.1786, 0.3097]], "relaxed_in": "r²SCAN+U (U = 1.7 eV on Mn)", "before_relaxation": {"source": "a calculated one from the Materials Project", "space_group": "R-3", "cell": {"a": 10.67, "c": 6.464}, "sites": [["Cd", "3a", 0, 0, 0], ["Mn", "3b", 0, 0, 0.5], ["Mn", "9d", 0.5, 0, 0.5], ["Mn", "9e", 0.5, 0, 0], ["O", "18f", 0.0091, 0.1532, 0.6785], ["O", "18f", 0.0504, 0.2767, 0.0816]]}}, "values": {"formation_energy_eV_per_atom": -1.912, "energy_above_hull_meV_per_atom": 30, "band_gap_eV": 0.0, "states_at_fermi_level_per_eV_per_atom": 0.12, "unenhanced_sommerfeld_coefficient_mJ_per_K2_per_mol_of_atoms": 0.29, "density_g_per_cm3": 5.68, "volume_Å3_per_atom": 10.07, "magnetic_order": "ferromagnetic", "kind_of_order_is_decided_in_this_method": false, "net_moment_μB_per_formula_unit": 27.0, "dimensions_of_bonding": 3, "is_polar": false, "nearest_neighbours_Å": {"Mn–O": 1.93, "Cd–O": 2.64}, "neighbours": {"Cd": "12 O at 2.64 Å [CdO₁₂ icosahedron]", "Mn1": "8 O (4 at 1.93 and 4 at 2.76 Å) [MnO₄ square, angles 86 to 94°; 4 more O at 3.30 Å]", "Mn2": "6 O at 1.97 Å [MnO₆ octahedron]", "O": "4 Mn (1 at 1.93, 2 at 1.97 and 1 at 2.76 Å) and 1 Cd at 2.64 Å"}, "shortest_distances_of_other_pairs_Å": {"Cd–Mn": 3.2, "Mn–Mn": 3.2}, "lowest_mixture_of_other_formulas": [{"formula": "Mn2O3", "space_group": "Pbca", "share_of_atoms": 0.667, "formation_energy_eV_per_atom": -2.018, "structure_is_from": "the Materials Project"}, {"formula": "Cd2Mn3O8", "space_group": "C2/m", "share_of_atoms": 0.217, "formation_energy_eV_per_atom": -1.761, "structure_is_from": "the Materials Project"}, {"formula": "CdMn2O4", "space_group": "I4_1/amd", "share_of_atoms": 0.117, "formation_energy_eV_per_atom": -1.851, "structure_is_from": "the Materials Project"}], "energy_above_that_mixture_meV_per_atom": 30}, "notes_on_the_results": {"notes": ["The crystal's relaxation began in space group R-3 with 20 atoms in the primitive cell, and ended within 0.03 Å of the higher symmetry of space group Im-3.", "Through its 12 O, Cd shares faces with 8 Mn, edges with 6 Mn, and corners with 12 Mn. Through its 8 O, Mn1 shares edges with 2 Cd and 12 Mn, and corners with 4 Cd. Through its 6 O, Mn2 shares faces with 2 Cd, edges with 6 Mn, and corners with 6 Mn (Mn–O–Mn 139°).", "No other structure of this formula was found to lie lower.", "The relaxed crystal is itself among the listed phases, one from the Materials Project, and the Materials Project or the COD lists a sample in that entry's space group, which needn't be the relaxed crystal's.", "The Mn ions lie on a symmetry axis and, by a rough count from the net moment, may have their d level partly filled, and no run started from a Jahn–Teller distortion that alternates from ion to ion. So r²SCAN+U could have missed a gap that needs such a distortion, or an order of the orbitals or charges.", "Occupations of the d shells' natural orbitals, out of 1 for each spin, with U = 1.7 eV on Mn: Mn2, majority 1.00, 0.99 × 2, 0.70 × 2 and minority 0.21 × 2, 0.09, 0.07 × 2; Mn1, majority 0.99 × 3, 0.98, 0.55 and minority 0.25, 0.09, 0.08, 0.05 × 2.", "The electrons with a U may settle in several states, and this is the lowest that a search found in this cell.", "Its Fermi level lies about 1.0 eV above a gap of about 0.4 eV, with 3 electrons between them for every 20 atoms.", "The crystal comes out as a metal with its U, which suits insulators: a U favours moments, and an order of charges or orbitals that would open a gap can be missed."]}, "run_times": {"relaxation_and_ground_state": ["The learned potential PET-OMat, first guess at the structure, which DFT may not use (20 atoms): 7 s on 4 vCPUs (AMD EPYC).", "r²SCAN+U single point, 13 runs (20 atoms, spin-polarised): from 10 s (3×3×3 k-mesh, light settings) to 42 s (54 k-points) on 4 vCPUs (AMD EPYC), summing to 5.2 min.", "r²SCAN+U single point, 9 runs (spin-polarised): from 13 s (20 atoms, 6×6×6 k-mesh, light settings) to 71 s (40 atoms, 108 k-points, light settings) on 16 vCPUs (AMD EPYC), summing to 7.0 min.", "r²SCAN+U search for the lowest filling of the orbitals, 2 runs (20 atoms, 3×3×3 k-mesh, spin-polarised, light settings): 18 to 21 s each on 4 vCPUs (AMD EPYC).", "r²SCAN+U relaxation, 5 runs (spin-polarised): from 29 s (20 atoms, 6×6×6 k-mesh, 2 steps) to 1.9 min (20 atoms, 6×6×6 k-mesh, 11 steps) on 16 vCPUs (AMD EPYC), summing to 5.1 min.", "r²SCAN+U single point with band energies, 3 runs (20 atoms, 8×8×8 k-mesh, spin-polarised): from 15 s (bands at 14 k-points) to 23 s (bands at 55 k-points) on 16 vCPUs (AMD EPYC), summing to 59 s.", "Together these used 3.9 vCPU-hours."]}}